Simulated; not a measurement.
{"formula": "Na3PaSe4", "space_group": "Cmmm", "property": "electric field gradients and quadrupole couplings", "method": {"name": "r²SCAN+rVV10", "program": "dft", "known_error": "In our tests on 74 crystals, 83 quadrupole couplings of various elements lay typically 10% from the measured ones, and within 25% four times in five, though small ones can be far off."}, "notes": ["The gradients are for atoms at rest. Vzz is the tensor's principal value of largest size. A coupling is the size of eQVzz/h, for the isotope's tabulated quadrupole moment Q (Stone, IAEA, INDC(NDS)-0833, 2021). A site's number counts its element's sites in the structure's order. The gradients are calculated with harder PAW data than usual, which can change the gradients at elements other than Pa by about a tenth.", "Spin–orbit coupling is left out, which can move the gradients at and beside Pa. In our tests it moved some heavy elements' by next to nothing, and Bi's in Bi₂Se₃ by over half.", "The remaining notes are on the crystal's structure and ground state.", "Few compounds of Pa have been made, so a missing competing phase is likelier than usual.", "The gap in r²SCAN+rVV10 is typically 20 to 30% too narrow, by our tests.", "With spin–orbit coupling a gap in r²SCAN+rVV10 is usually too narrow, so it needn't be nearer the real one than the gap without."], "caution": "Some of these results are doubtful; see the notes after them.", "structure": {"cell": {"a": 8.341, "b": 11.581, "c": 4.211}, "sites": [["Na", "2a", 0, 0, 0], ["Na", "4f", 0.25, 0.25, 0.5], ["Pa", "2b", 0.5, 0, 0], ["Se", "4h", 0.2702, 0, 0.5], ["Se", "4i", 0, 0.2679, 0]], "relaxed_in": "r²SCAN+rVV10", "starting_structure": "a calculated one from the Open Quantum Materials Database"}, "values": {"sites": {"Na1": {"Vzz_1e21_V_per_m2": -0.21, "asymmetry": 0.73, "isotope": "23Na", "quadrupole_coupling_size_MHz": 0.535, "highest_NQR_line_MHz": 0.29}, "Na2": {"Vzz_1e21_V_per_m2": -0.23, "asymmetry": 0.87, "isotope": "23Na", "quadrupole_coupling_size_MHz": 0.571, "highest_NQR_line_MHz": 0.32}, "Pa": {"Vzz_1e21_V_per_m2": -23.7, "asymmetry": 0.79, "Vzz_axis": "along b (towards a neighbouring Se)"}, "Se1": {"Vzz_1e21_V_per_m2": -7.12, "asymmetry": 0.03}, "Se2": {"Vzz_1e21_V_per_m2": 1.37, "asymmetry": 0.12}}}, "ground_state": {"method": "r²SCAN+rVV10", "program": "dft", "energy_above_hull_meV_per_atom": 28, "magnetic_order": "none"}, "notes_on_the_results": {"notes": ["Where the asymmetry is near 1, Vzz's sign and axis say little.", "The remaining notes are on the crystal's structure and ground state.", "The crystal lies 28 meV per atom above another structure of this formula, one built by analogy with a form of Li₃PaSe₄, in space group P2/c."]}, "run_times": {"this_property": ["r²SCAN+rVV10 single point with electric field gradients (8 atoms, 224 k-points, 800 eV cutoff): 2.0 min on 4 vCPUs (Intel Xeon)."]}}